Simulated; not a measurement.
{"material": "amorphous H₃₈Si₃₄N₂₈ at 1.779 g/cm³", "family": "covalent amorphous films", "design": {"base": "Si", "second": "H", "second_percent": 38, "third": "N", "third_percent": 28, "fourth": null, "fourth_percent": 0, "packing": 73}, "nominal_atomic_percent": {"H": 38.0, "N": 28.0, "Si": 34.0}, "method": "One cell of this glass, which learned potentials quenched from the melt and DFT then relaxed. One cell's values scatter about the glass's. Springs hindered gas molecules from forming while it was hot, and where there is Si they also hinder any O from bonding to C or H. The density is an input. So fast a quench leaves far more dangling bonds than a real film has, and the composition may really crystallise or unmix. VASP then calculated the cells in r²SCAN+rVV10 at one k-point, without spin. A learned potential proposes how the ions follow a strain or a field, and directions in which it slides are pinned. That can leave one cell's modulus a fifth too high. The moduli are Voigt's averages, an upper bound. Neighbours are counted within 0.4 Å of the sum of their covalent radii but not across four-membered rings, and their means are over the atoms other than hydrogen. The mean bond length averages each kind of bond's median, and leaves out bonds to hydrogen. The formation energy is from the elements' crystals and molecules, with no correction. The electrons' responses are plain r²SCAN's. The spectrum is of independent electrons on a finer mesh, with the empty bands raised by HSE06's shift. The index is at 633 nm, from ε∞ in a finite field, with that spectrum's dispersion.", "check_against_measurements": {"summary": "Against measurements on deposited films, at their measured densities, this method's mean error, and its root-mean-square error in a change, were: Young's modulus 15% high and 31% (9 cases, and 4 with no value); index 31% high and 76% (10 cases, and 7 with no value); dielectric constant κ 4% low and 23% (13 cases, and 1 with no value). Over amorphous materials of all sorts, they were 1% high and 2% for 50 bond lengths, and 1% high and 13% for 53 coordination numbers. The index did no better than predicting no change. No formation energy or thermal conductivity was compared.", "properties": {"Young's modulus": {"bar": "missed, with an error in a change of 31%, against a bar of 22% and 143% for predicting no change", "least_change_taken_as_resolved": "37%"}, "dielectric constant κ": {"bar": "missed, with an error in a change of 23%, against a bar of 15% and 40% for predicting no change", "least_change_taken_as_resolved": "27%"}, "mean bond length": {"bar": "missed, with an error in a change of 2.7% among films, against a bar of 2% and 22% for predicting no change", "least_change_taken_as_resolved": "4%"}, "mean coordination number": {"bar": "missed, with an error in a change of 13% (15% among films), against a bar of 10% and 69% for predicting no change", "least_change_taken_as_resolved": "17%"}}, "failed": {"refractive index": "an error in a change of 76%, against a bar of 3.5% and 18% for predicting no change"}}, "atoms_in_the_cell": {"H": 52, "N": 38, "Si": 46}, "density_g_per_cm3": 1.779, "youngs_modulus_gpa": 43.848, "mean_coordination": 3.548, "mean_bond_length_angstrom": 1.785, "formation_energy_ev_per_atom": -0.495, "pressure_gpa": -0.433, "bulk_modulus_gpa": 30.524, "shear_modulus_gpa": 17.392, "failures": [], "structure_from_the_learned_potential": {"cubic_cell_side_angstrom": 12.054, "positions_angstrom": {"H": [[6.332, 2.186, 5.319], [6.645, 11.896, 5.716], [2.314, 5.927, 7.643], [1.475, 1.293, 1.012], [6.96, 3.741, 0.559], [7.0, 9.984, 10.379], [8.353, 6.225, 4.348], [3.904, 10.384, 3.605], [4.736, 5.918, 6.594], [4.347, 7.999, 3.598], [3.268, 11.651, 9.689], [0.208, 9.979, 8.657], [10.144, 11.411, 0.981], [7.304, 9.568, 6.675], [6.164, 11.927, 0.622], [9.63, 10.386, 5.004], [5.223, 3.441, 2.0], [8.922, 9.628, 2.118], [8.134, 2.19, 3.241], [6.519, 4.462, 5.779], [1.525, 4.244, 4.474], [4.019, 4.315, 7.757], [3.497, 3.244, 9.863], [3.86, 10.864, 6.819], [3.196, 7.134, 11.45], [9.314, 9.611, 9.924], [8.947, 12.031, 3.159], [4.789, 5.537, 9.609], [8.96, 1.322, 1.178], [1.183, 11.082, 10.273], [1.253, 2.965, 11.065], [4.51, 0.685, 4.771], [7.764, 1.134, 10.123], [10.214, 9.257, 7.52], [3.208, 9.802, 11.233], [11.847, 2.913, 2.145], [7.485, 7.485, 11.985], [3.699, 9.14, 1.401], [4.046, 3.046, 5.015], [9.32, 3.822, 1.452], [10.57, 11.674, 7.666], [9.182, 0.873, 5.366], [9.603, 4.741, 3.454], [10.53, 7.221, 10.681], [11.604, 0.72, 9.916], [5.771, 6.345, 4.464], [8.418, 8.556, 4.932], [3.079, 6.751, 2.17], [3.125, 3.567, 0.782], [4.802, 1.719, 11.984], [1.892, 1.27, 10.117], [3.357, 4.547, 2.972]], "N": [[1.677, 2.988, 7.848], [11.375, 3.718, 9.537], [7.223, 6.879, 6.613], [11.239, 2.148, 7.094], [0.919, 7.205, 0.671], [2.046, 1.327, 5.397], [1.597, 11.732, 3.123], [3.743, 1.662, 7.668], [2.77, 8.928, 5.56], [3.2, 1.917, 2.848], [1.449, 5.458, 10.349], [10.1, 6.303, 1.024], [6.551, 3.363, 9.901], [11.89, 4.985, 7.207], [6.54, 1.415, 7.832], [0.307, 7.68, 7.789], [3.527, 11.736, 0.987], [11.336, 10.209, 2.998], [1.087, 6.614, 5.382], [8.911, 2.857, 8.476], [8.259, 8.018, 11.611], [10.066, 6.98, 6.249], [2.712, 9.027, 8.435], [1.078, 0.252, 7.821], [1.033, 8.372, 10.54], [1.705, 8.673, 3.307], [9.336, 5.546, 8.475], [7.575, 7.997, 8.804], [11.654, 4.526, 0.237], [1.285, 9.992, 0.915], [10.815, 8.978, 0.428], [11.744, 11.884, 5.355], [9.033, 4.284, 11.032], [9.613, 4.136, 6.027], [8.718, 1.367, 6.121], [5.016, 8.651, 7.565], [11.832, 9.081, 5.473], [0.543, 5.99, 2.754]], "Si": [[11.067, 10.43, 4.718], [3.277, 3.233, 8.412], [9.931, 4.634, 0.397], [0.48, 4.186, 10.808], [7.299, 4.196, 11.255], [4.294, 8.663, 9.282], [0.776, 0.728, 4.348], [3.747, 3.409, 2.115], [4.689, 11.238, 9.892], [6.197, 5.114, 9.585], [7.472, 2.158, 9.094], [2.108, 1.438, 7.121], [1.792, 6.857, 11.085], [11.066, 8.293, 6.82], [7.01, 1.2, 6.172], [0.052, 3.434, 7.96], [9.873, 7.597, 11.956], [11.804, 5.935, 1.215], [11.289, 2.225, 3.339], [11.603, 0.431, 7.006], [0.994, 6.241, 7.11], [7.785, 6.309, 8.396], [5.03, 0.871, 8.417], [1.071, 8.816, 8.872], [10.227, 10.099, 1.634], [2.449, 0.675, 1.931], [2.989, 10.168, 0.571], [4.873, 0.241, 12.035], [8.018, 8.943, 10.18], [3.557, 9.418, 7.009], [3.399, 9.059, 3.962], [9.582, 2.614, 6.894], [0.481, 5.302, 4.364], [0.402, 8.813, 0.003], [0.932, 0.299, 9.582], [9.205, 1.354, 2.637], [6.674, 8.461, 7.411], [3.514, 1.75, 4.55], [1.231, 8.279, 5.073], [5.984, 5.83, 5.831], [10.512, 4.145, 4.468], [8.577, 7.185, 5.429], [9.697, 4.09, 9.447], [10.237, 5.431, 6.991], [0.928, 10.255, 2.574], [1.683, 7.168, 2.265]]}}, "structure_relaxed_by_dft": {"cubic_cell_side_angstrom": 12.054, "positions_angstrom": {"H": [[6.225, 2.047, 5.497], [6.598, 11.774, 5.96], [2.316, 5.886, 7.682], [1.488, 1.32, 1.043], [7.014, 4.061, 0.602], [7.064, 10.063, 10.346], [8.324, 6.036, 4.377], [3.945, 10.407, 3.658], [4.686, 6.06, 6.688], [4.414, 8.011, 3.576], [3.147, 11.336, 9.534], [0.243, 9.93, 8.665], [10.304, 11.432, 0.936], [7.368, 9.55, 6.474], [5.844, 0.889, 0.087], [9.639, 10.319, 4.967], [4.87, 3.416, 1.381], [8.976, 9.688, 2.039], [8.233, 2.265, 3.142], [6.409, 4.409, 6.091], [1.543, 4.206, 4.467], [4.026, 4.235, 7.737], [3.396, 3.337, 9.899], [3.688, 10.871, 6.855], [3.263, 7.033, 11.49], [9.418, 9.648, 9.894], [9.013, 0.022, 3.145], [4.738, 5.576, 9.421], [9.155, 1.338, 1.12], [1.055, 11.045, 10.302], [1.238, 2.925, 11.049], [4.504, 0.56, 4.713], [7.829, 1.353, 10.345], [10.191, 9.243, 7.447], [3.389, 9.599, 11.358], [11.968, 2.985, 2.239], [7.528, 7.714, 0.008], [3.758, 9.195, 1.592], [4.109, 2.95, 5.088], [9.356, 3.858, 1.467], [10.535, 11.629, 7.639], [9.063, 0.869, 5.397], [9.637, 4.667, 3.462], [10.573, 7.227, 10.634], [11.575, 0.748, 9.896], [5.768, 6.165, 4.52], [8.41, 8.422, 4.757], [3.138, 6.686, 2.235], [2.508, 3.884, 1.205], [3.668, 1.779, 11.623], [1.889, 1.214, 10.151], [3.727, 4.47, 3.204]], "N": [[1.675, 2.942, 7.825], [11.372, 3.732, 9.521], [7.234, 6.873, 6.6], [11.203, 2.111, 7.106], [0.99, 7.188, 0.686], [2.081, 1.266, 5.416], [1.625, 11.721, 3.11], [3.735, 1.579, 7.8], [2.809, 8.874, 5.55], [3.204, 1.926, 2.871], [1.443, 5.442, 10.343], [10.144, 6.337, 1.008], [6.621, 3.565, 9.912], [11.89, 4.946, 7.178], [6.543, 1.378, 8.03], [0.264, 7.625, 7.785], [3.558, 11.771, 0.927], [11.387, 10.172, 2.982], [1.104, 6.576, 5.387], [8.893, 2.89, 8.509], [8.326, 8.052, 11.541], [10.069, 6.939, 6.177], [2.716, 8.827, 8.378], [1.05, 0.22, 7.835], [1.094, 8.321, 10.534], [1.756, 8.644, 3.305], [9.331, 5.57, 8.448], [7.662, 8.1, 8.721], [11.68, 4.532, 0.241], [1.375, 9.959, 0.918], [10.901, 8.971, 0.402], [11.752, 11.852, 5.345], [9.057, 4.382, 11.038], [9.627, 4.093, 6.029], [8.644, 1.342, 6.19], [5.073, 8.721, 7.512], [11.864, 9.038, 5.452], [0.553, 5.99, 2.772]], "Si": [[11.087, 10.388, 4.7], [3.286, 3.167, 8.443], [9.964, 4.661, 0.398], [0.488, 4.163, 10.793], [7.317, 4.396, 11.249], [4.338, 8.542, 9.287], [0.832, 0.678, 4.367], [3.591, 3.456, 2.127], [4.588, 10.968, 9.813], [6.164, 5.246, 9.567], [7.441, 2.218, 9.204], [2.161, 1.367, 7.165], [1.864, 6.815, 11.078], [11.059, 8.256, 6.784], [6.934, 1.101, 6.39], [0.061, 3.385, 7.946], [9.93, 7.616, 11.916], [11.846, 5.946, 1.212], [11.375, 2.216, 3.372], [11.586, 0.397, 7.012], [1.002, 6.203, 7.124], [7.801, 6.396, 8.374], [5.012, 0.943, 8.851], [1.095, 8.745, 8.854], [10.318, 10.11, 1.588], [2.507, 0.669, 1.898], [3.121, 10.172, 0.626], [4.522, 0.543, 11.543], [8.091, 9.023, 10.127], [3.558, 9.406, 7.022], [3.452, 9.059, 3.966], [9.535, 2.577, 6.937], [0.507, 5.276, 4.374], [0.497, 8.805, 12.048], [0.903, 0.278, 9.594], [9.301, 1.383, 2.594], [6.716, 8.542, 7.332], [3.555, 1.683, 4.566], [1.275, 8.244, 5.072], [5.929, 5.799, 5.947], [10.53, 4.099, 4.504], [8.558, 7.091, 5.372], [9.693, 4.124, 9.446], [10.24, 5.414, 6.973], [0.985, 10.232, 2.561], [1.742, 7.13, 2.284]]}}, "run_times": ["melt and quenches on learned NEPs in LAMMPS, and an anneal on PET-MAD-S 1.6, 6 runs (136 to 137 atoms): 5,673 to 8,978 s each on 4 vCPUs (AMD EPYC).", "r²SCAN+rVV10 relaxation in VASP, 6 runs (136 to 137 atoms): 681 to 2,514 s each on 16 vCPUs (AMD EPYC, Intel Xeon).", "r²SCAN response to a field in VASP, 4 runs (136 to 137 atoms): 801 to 1,603 s each on 16 vCPUs (AMD EPYC, Intel Xeon).", "r²SCAN response to a field in VASP (again, by damped steps, as the Born charges had missed their sum rule), 3 runs (136 to 137 atoms): 1,883 to 2,993 s each on 16 vCPUs (AMD EPYC).", "r²SCAN+rVV10 force constants in VASP, 4 runs (136 to 137 atoms): 667 to 1,133 s each on 16 vCPUs (AMD EPYC).", "r²SCAN+rVV10 elastic constants in VASP, 6 runs (136 to 137 atoms): 1,201 to 2,112 s each on 16 vCPUs (AMD EPYC, Intel Xeon).", "HSE06 levels in VASP, 4 runs (136 to 137 atoms): 94 to 193 s each on 16 vCPUs (AMD EPYC).", "r²SCAN optical spectrum in VASP, 4 runs (136 to 137 atoms): 443 to 972 s each on 16 vCPUs (AMD EPYC, Intel Xeon)."]}